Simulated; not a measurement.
{"formula": "Fe3AlSi2", "space_group": "P4/mmm", "property": "shifts of the vibrations at Γ with pressure", "method": {"name": "harmonic modes at Γ, from force constants by perturbation theory in r²SCAN, in cells with 2% less and more volume, with the shape and atoms relaxed", "program": "The DFT code, with our own scripts for the modes and their slopes", "known_error": "In our only test on a metal, Sb, the slope was nearly twice the measured one, while in 14 insulators without moments, half of 62 measured slopes, all under 10 cm⁻¹ per GPa, were met within 0.4."}, "notes": ["A Grüneisen parameter is −d ln ν/d ln V, and a slope is that times the frequency over the bulk modulus, both at zero pressure and 0 K.", "In our tests, two codes' Grüneisen parameters differed by up to 0.15 for lines above 170 cm⁻¹, and mostly by up to 0.4 for those from 90 to 150, and none under 90 was compared. For a line near 90 cm⁻¹ that pressure softens fast, they were −5.9 and −4.4.", "In our tests on 20 non-magnetic metals in r²SCAN, 1.5 times the k-points along each axis changed the highest line's Grüneisen parameter by 3% or less in 18, and by 10 and 14% in the other two.", "The k-points can move a metal's low modes far: in our tests a denser mesh raised one by half in one metal, and made a large imaginary one real in another.", "The remaining notes are on the crystal's structure and ground state.", "r²SCAN puts the magnetic metals Cr, Fe and Co too low in energy beside many of their compounds, so one that has been made can seem unstable, most of all where that element is among its competing phases."], "caution": "Some of these results are doubtful; see the notes after them.", "values": {"highest_mode_slope_cm-1_per_GPa": 2.9, "highest_mode_gruneisen_parameter": 1.58, "least_gruneisen_parameter_of_modes_from_50_cm-1": 1.49, "modes": [{"frequency_cm-1": 154, "symmetry": "Eu", "allowed_in": "infrared", "gruneisen_parameter": 3.3, "slope_cm-1_per_GPa": 2.1, "kinetic_energy_and_motion": "Fe 92%"}, {"frequency_cm-1": 176, "symmetry": "Eg", "allowed_in": "Raman", "gruneisen_parameter": 2.03, "slope_cm-1_per_GPa": 1.4, "kinetic_energy_and_motion": "Fe 77%, Si 23%"}, {"frequency_cm-1": 262, "symmetry": "A1g", "allowed_in": "Raman", "gruneisen_parameter": 1.78, "slope_cm-1_per_GPa": 1.9, "kinetic_energy_and_motion": "Fe 85%, Si 15%"}, {"frequency_cm-1": 312, "symmetry": "A2u", "allowed_in": "infrared", "gruneisen_parameter": 1.49, "slope_cm-1_per_GPa": 1.9, "kinetic_energy_and_motion": "Fe 76%, Al 23%"}, {"frequency_cm-1": 318, "symmetry": "Eu", "allowed_in": "infrared", "gruneisen_parameter": 1.91, "slope_cm-1_per_GPa": 2.5, "kinetic_energy_and_motion": "Al 56%, Si 38%"}, {"frequency_cm-1": 352, "symmetry": "Eg", "allowed_in": "Raman", "gruneisen_parameter": 1.69, "slope_cm-1_per_GPa": 2.4, "kinetic_energy_and_motion": "Si 77%, Fe 23%; stretches Fe–Si"}, {"frequency_cm-1": 364, "symmetry": "A2u", "allowed_in": "infrared", "gruneisen_parameter": 1.84, "slope_cm-1_per_GPa": 2.7, "kinetic_energy_and_motion": "Si 59%, Fe 34%; stretches Fe–Si"}, {"frequency_cm-1": 365, "symmetry": "Eu", "allowed_in": "infrared", "gruneisen_parameter": 1.91, "slope_cm-1_per_GPa": 2.8, "kinetic_energy_and_motion": "Si 40%, Fe 35%, Al 25%; stretches Fe–Si"}, {"frequency_cm-1": 403, "symmetry": "A2u", "allowed_in": "infrared", "gruneisen_parameter": 1.79, "slope_cm-1_per_GPa": 2.9, "kinetic_energy_and_motion": "Al 58%, Fe 24%, Si 18%"}, {"frequency_cm-1": 447, "symmetry": "A1g", "allowed_in": "Raman", "gruneisen_parameter": 1.58, "slope_cm-1_per_GPa": 2.9, "kinetic_energy_and_motion": "Si 85%, Fe 15%; stretches Fe–Si"}], "bulk_modulus_GPa": 245, "percent_change_of_axes_for_1_percent_of_volume": {"a": 0.32, "c": 0.35}}, "structure": {"cell": {"a": 2.758, "c": 8.311}, "sites": [["Fe", "1a", 0, 0, 0], ["Fe", "2g", 0, 0, 0.32], ["Al", "1d", 0.5, 0.5, 0.5], ["Si", "2h", 0.5, 0.5, 0.1671]], "relaxed_in": "r²SCAN", "starting_structure": "a calculated one from the Open Quantum Materials Database"}, "ground_state": {"method": "r²SCAN", "program": "dft", "energy_above_hull_meV_per_atom": 18, "magnetic_order": "none"}, "notes_on_the_results": {"notes": ["If it's really a metal, free electrons largely hide the infrared lines.", "A separate calculation of its harmonic spectrum, by frozen waves, found no imaginary mode at its own wavevectors."]}, "run_times": {"this_property": ["r²SCAN relaxation in a fixed cell, 4 runs (6 atoms, 1,296 k-points): from 3 s (2 steps) to 10 s (4 steps) on 16 vCPUs, summing to 21 s.", "r²SCAN relaxation in a fixed cell (6 atoms, 1,296 k-points, 3 steps): 23 s on 4 vCPUs (Intel Xeon).", "r²SCAN DFPT Γ-point phonons with their ground state, 3 runs (6 atoms, 1,296 k-points): 93 s to 3.0 min each on 16 vCPUs, summing to 7.0 min.", "Together these used 2.0 vCPU-hours."]}}